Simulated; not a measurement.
{"formula": "NbMnRuGa", "space_group": "F-43m", "property": "relaxed structure and formation energy", "method": {"name": "r²SCAN", "program": "dft", "known_error": "On magnetic metals in our tests, it missed measured formation enthalpies by 0.08 eV per atom and volumes by 2% on average. Its competing phases and elements may have used any of our builds. Put on one zero, their energies agreed within 0.13 meV per atom in nine of ten, but about one magnetic run in fifty ended in another state."}, "notes": ["A learned potential took the relaxation's first steps, and DFT finished it. No distortion of lower symmetry was looked for, except any that an order of spins or orbitals brings, so the crystal may be unstable against one.", "The hull is built from a list of measured and predicted phases of these elements, in the same method. Most of those were relaxed by a learned potential and then loosely by DFT, which in a few left the potential's cell as it was.", "In our tests the cohesive energies of 22 transition metals missed by 0.4 eV per atom on average, and a compound carries its elements' errors in proportion.", "Our list of phases has no other structure of this formula, so none was compared.", "r²SCAN can give a metal moments that are too large, or that the real one lacks, and can choose the wrong order."], "caution": "Some of these results are doubtful; see the notes after them.", "values": {"formation_energy_eV_per_atom": -0.335, "energy_above_hull_meV_per_atom": 81, "cohesive_energy_eV_per_atom": 5.03, "band_gap_eV": 0.0, "states_at_fermi_level_per_eV_per_atom": 0.21, "unenhanced_sommerfeld_coefficient_mJ_per_K2_per_mol_of_atoms": 0.49, "density_g_per_cm3": 8.93, "volume_Å3_per_atom": 14.81, "magnetic_order": "antiferromagnetic", "kind_of_order_is_decided_in_this_method": true, "net_moment_μB_per_formula_unit": 0.0, "dimensions_of_bonding": 3, "is_polar": false, "nearest_neighbours_Å": {"Mn–Ga": 2.68, "Nb–Mn": 2.68, "Nb–Ru": 2.68}, "neighbours": {"Nb": "4 Mn at 2.68 Å, 4 Ru at 2.68 Å and 6 Ga at 3.09 Å", "Mn": "4 Nb at 2.68 Å, 4 Ga at 2.68 Å and 6 Ru at 3.09 Å", "Ru": "4 Nb at 2.68 Å, 4 Ga at 2.68 Å and 6 Mn at 3.09 Å", "Ga": "4 Mn at 2.68 Å, 4 Ru at 2.68 Å and 6 Nb at 3.09 Å"}, "lowest_mixture_of_other_formulas": [{"formula": "Ru2NbGa", "space_group": "Fm-3m", "share_of_atoms": 0.5, "formation_energy_eV_per_atom": -0.587, "structure_is_from": "the Materials Project"}, {"formula": "Nb3Ga2", "space_group": "P4/mbm", "share_of_atoms": 0.208, "formation_energy_eV_per_atom": -0.449, "structure_is_from": "the Materials Project"}, {"formula": "Mn3Ga", "space_group": "I4/mmm", "share_of_atoms": 0.167, "formation_energy_eV_per_atom": -0.172, "structure_is_from": "the Materials Project"}, {"formula": "Mn", "share_of_atoms": 0.125}], "energy_above_that_mixture_meV_per_atom": 81}, "structure": {"cell": {"a": 6.188}, "sites": [["Nb", "4a", 0, 0, 0], ["Mn", "4c", 0.25, 0.25, 0.25], ["Ru", "4d", 0.75, 0.75, 0.75], ["Ga", "4b", 0.5, 0.5, 0.5]], "relaxed_in": "r²SCAN", "before_relaxation": {"source": "a calculated one from the Open Quantum Materials Database", "space_group": "F-43m", "cell": {"a": 6.112}, "sites": [["Nb", "4a", 0, 0, 0], ["Mn", "4c", 0.25, 0.25, 0.25], ["Ru", "4d", 0.75, 0.75, 0.75], ["Ga", "4b", 0.5, 0.5, 0.5]]}}, "notes_on_the_results": {"notes": ["The states at the Fermi level are averaged over about 0.1 eV. Its bands overlap so little that this average may be what gives it most of them, so they and the Sommerfeld coefficient are only rough.", "The formation energy is relative to bcc Nb, antiferromagnetic δ-Mn (lower in r²SCAN than its usual form), hcp Ru and α-Ga.", "In its magnetic order, a distortion strains the crystal by up to 2.5%, which is averaged out in the structure that is given.", "It has no gap, as the valence and conduction bands overlap, by at least 0.13 eV."]}, "run_times": {"relaxation_and_ground_state": ["The learned potential PET-OMat, first guess at the structure, which DFT may not use (4 atoms): 6 s on 4 vCPUs (AMD EPYC).", "r²SCAN single point (4 atoms, 6×6×6 k-mesh, spin-polarised): 13 s on 4 vCPUs (Intel Xeon).", "r²SCAN relaxation (4 atoms, 9×9×9 k-mesh, spin-polarised, 6 steps): 22 s on 4 vCPUs (Intel Xeon).", "r²SCAN relaxation, 3 runs (spin-polarised): from 6 s (4 atoms, 15×15×15 k-mesh, 4 steps) to 30 s (16 atoms, 144 k-points, 6 steps) on 16 vCPUs, summing to 52 s.", "r²SCAN single point, 7 runs (spin-polarised, light settings): from 12 s (4 atoms, 8×8×8 k-mesh) to 29 s (16 atoms, 128 k-points) on 4 vCPUs (Intel Xeon), summing to 2.5 min.", "r²SCAN single point, 2 runs (spin-polarised): 15 s (8 atoms, 2,048 k-points) and 79 s (16 atoms, 1,024 k-points) on 16 vCPUs.", "r²SCAN single point with band energies, 3 runs (16 atoms, 1,024 k-points, spin-polarised): from 33 s (bands at 15 k-points) to 4.3 min (bands at 302 k-points) on 16 vCPUs, summing to 6.5 min.", "Together these used 2.6 vCPU-hours."]}}